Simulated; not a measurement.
{"formula": "NbVCTe2", "space_group": "P3m1", "property": "electric field gradients and quadrupole couplings", "method": {"name": "r²SCAN+rVV10", "program": "dft", "known_error": "In our tests on 74 crystals, 83 quadrupole couplings of various elements lay typically 10% from the measured ones, and within 25% four times in five, though small ones can be far off."}, "notes": ["The gradients are for atoms at rest. Vzz is the tensor's principal value of largest size. A coupling is the size of eQVzz/h, for the isotope's tabulated quadrupole moment Q (Stone, IAEA, INDC(NDS)-0833, 2021). A site's number counts its element's sites in the structure's order.", "Spin–orbit coupling is left out, which can move the gradients at and beside Te. In our tests it moved some heavy elements' by next to nothing, and Bi's in Bi₂Se₃ by over half."], "caution": "Some of these results are doubtful; see the notes after them.", "values": {"sites": {"Nb": {"Vzz_1e21_V_per_m2": 0.78, "asymmetry": 0.0, "Vzz_axis": "along c", "isotope": "93Nb", "quadrupole_coupling_size_MHz": 6.07, "highest_NQR_line_MHz": 1.01}, "V": {"Vzz_1e21_V_per_m2": -0.62, "asymmetry": 0.0, "isotope": "51V", "quadrupole_coupling_size_MHz": 0.779, "highest_NQR_line_MHz": 0.167}, "C": {"Vzz_1e21_V_per_m2": 0.28, "asymmetry": 0.0}, "Te1": {"Vzz_1e21_V_per_m2": -26.3, "asymmetry": 0.0}, "Te2": {"Vzz_1e21_V_per_m2": -18.6, "asymmetry": 0.0}}}, "structure": {"cell": {"a": 3.336, "c": 9.673}, "sites": [["Nb", "1a", 0, 0, 0], ["V", "1b", "1/3", "2/3", 0.2179], ["C", "1c", "2/3", "1/3", 0.1181], ["Te", "1a", 0, 0, 0.4153], ["Te", "1b", "1/3", "2/3", 0.7871]], "relaxed_in": "r²SCAN+rVV10", "starting_structure": "a calculated one from the Open Quantum Materials Database"}, "ground_state": {"method": "r²SCAN+rVV10", "program": "dft", "energy_above_hull_meV_per_atom": 88, "magnetic_order": "none"}, "notes_on_the_results": {"notes": ["By Löwdin's projections, Nb's d orbitals hold 4.20 electrons, and dxy + dx²−y² − (dxz + dyz)/2 − dz² is +0.01, with z along the axis of Vzz. These counts move charge from anions to cations, so they compare only between sites with like neighbours, and to about 0.03 electron. A positive imbalance makes Vzz more positive, but uneven p orbitals, which aren't counted, often outweigh it.", "At V, C, Te1 and Te2, a coarser mesh of k-points may change the gradient by up to a quarter, or by 0.04 × 10²¹ V/m² where it is small."]}, "run_times": {"this_property": ["r²SCAN+rVV10 single point with electric field gradients, 2 runs (5 atoms): 13 s (2,541 k-points) and 16 s (4,608 k-points) on 16 vCPUs (AMD EPYC).", "r²SCAN+rVV10 single point (5 atoms, 900 k-points): 28 s on 4 vCPUs (AMD EPYC).", "Together these used 9.6 vCPU-minutes."]}}